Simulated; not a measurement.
{"formula": "Cs4K3NaF8", "space_group": "R-3m", "property": "Bader charges", "method": {"name": "r²SCAN, with Bader's analysis of the density", "program": "our DFT code", "known_error": "In our tests on over 100 crystals, our DFT code's and VASP's mean charges of an element differed by 0.01 e in the median, and by about 0.3 e at most, in perchlorates, where our DFT code's match a calculation with all the electrons."}, "notes": ["A Bader charge is not an oxidation state: in a salt it's usually smaller, and in an alloy it also counts how the atoms share the space.", "Our own script averages the atoms' charges, and gives any maximum of the density on a bond between two like atoms of a non-metal or metalloid to those atoms.", "The remaining notes are on the crystal's structure and ground state.", "The gap of a halide in r²SCAN is typically 25 to 35% too narrow, by our tests."], "structure": {"cell": {"a": 7.871, "c": 19.567}, "sites": [["Cs", "3a", 0, 0, 0], ["Cs", "9e", 0.5, 0, 0], ["K", "9d", 0.5, 0, 0.5], ["Na", "3b", 0, 0, 0.5], ["F", "6c", 0, 0, 0.2386], ["F", "18h", 0.16, 0.84, 0.5702]], "relaxed_in": "r²SCAN", "starting_structure": "a calculated one from the Alexandria database"}, "values": {"mean_charges_e": {"Cs": 0.88, "K": 0.88, "Na": 0.92, "F": -0.88}, "mean_basin_volumes_Å3": {"Cs": 33.3, "K": 19.8, "Na": 10.2, "F": 18.4}}, "ground_state": {"method": "r²SCAN", "program": "our DFT code", "energy_above_hull_meV_per_atom": 57, "magnetic_order": "none"}, "run_times": {"this_property": ["Our DFT code, r²SCAN single point with Bader charges (16 atoms, 5×5×5 k-mesh): 38 s on 4 vCPUs (Intel Xeon)."]}}